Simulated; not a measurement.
{"material": "I4₁md NbP(001) on P6₃/mmc Tc(0001)", "family": "joints between two conductors", "design": {"substrate": "Tc", "film": "NbP", "fit": 1}, "method": "One abrupt interface between two stoichiometric slabs in vacuum, at 0 K, with the film strained to the substrate. Indices are on the axes of each space group's standard setting. Each crystal was relaxed beforehand in r²SCAN+rVV10 in VASP. The learned potential PET-MAD ranked its faces and endings, and with D3 chose the arrangement, and but for magnetic metals and some other magnets set the film's thinning and inner displacements and each slab's far face, which DFT holds as they are. On earlier builds of our DFT code (PAW, 480 eV, dipole correction), r²SCAN+rVV10 first relaxed up to 6 Å on each side of the interface, and the same atoms of each slab alone, for up to three pairs of endings. The reported pair is the one that then had the highest work of separation less the cost of its two cuts, which is the potential's less what the bare slabs gain in DFT. The (001) of NbP is cut with its metal outermost. Wherever its bare slab's outer plane isn't yet wholly of P, the method starts that slab again with its outer bilayer slid and turned over, so that each Nb lies over an atom of P in the next bilayer, and each P over one of Nb. The film is then joined to the substrate again. PET-MAD, with D3, tries 48 placings of the two relaxed slabs as rigid bodies, and r²SCAN+rVV10 relaxes the best. That cell ends 0.85 J/m² below the first, so it's reported, and its positions from the learned potential are that placing's. In the reported joined cell, NbP's outer plane is wholly of P. The other bare slab is the search's own, and may not be its lowest.", "check_against_measurements": {"summary": "The works were compared with published values for 30 pairs. The 6 pairs of solid elements, whose values rest on estimated surface energies, were 0.27 J/m² off (root mean square), but the 24 of a metal on a carbide, nitride or boride, mostly measured as liquid drops and then raised by 28% (the median by which the solid metals' calculated surface energies exceed their liquids' measured surface tensions), were 1.3 J/m² too high on average, and their differences hardly beat predicting none (1.15 against 1.26 J/m²). The work functions of 41 faces, nearly all of elements, were 0.31 eV off, and 0.11 eV too low on average. Works between other compounds, and the distance, are unchecked. About a fifth of the library was added after this comparison: most of its magnets, ordered alloys and semimetals, every crystal of over 24 atoms, and those with Pr, Nd or a noble gas.", "properties": {"work of separation": {"bar": "missed, with an error in a change of 1.18 J/m², against a bar of 0.45 and 1.44 for predicting no change", "least_change_taken_as_resolved": "1.45 J/m²"}, "contact potential": {"bar": "missed, with an error in a change of 0.41 eV, against a bar of 0.30 and 0.82 for predicting no change", "least_change_taken_as_resolved": "0.45 eV"}}}, "warnings": ["Nothing tests how far the two crystals would react in time, or whether this interface could be grown. Other faces, endings or oxygen contents can give very different values."], "caution": "Some of these results are doubtful; see the notes after them.", "substrate": {"formula": "Tc", "space_group": "P6_3/mmc", "lattice_lengths_A": [2.733, 2.733, 4.377], "face": "(0001)", "cells_in_the_ending": 1, "outer_planes_before_relaxing": "Tc, Tc at 2.2 Å", "bare_work_function_eV": 4.76}, "film": {"formula": "NbP", "space_group": "I4_1md", "lattice_lengths_A": [3.334, 3.334, 11.399], "face": "(001)", "cells_in_the_ending": 1, "outer_planes_before_relaxing": "Nb, P at 0.9 Å, Nb at 2.8 Å", "on_the_relaxed_bare_face": "each element's outermost atom lies at a depth of 0.0 Å for P and 0.9 Å for Nb", "note": "The lattice lengths are the unstrained crystal's, and the bare levels the strained film's.", "bare_work_function_eV": 4.59}, "fit": "3 cells of NbP(001) on 5 of Tc(0001), with [1-10] along [1-100], in 32.4 Å² and 60 atoms; the film is strained by +0.4% and −3.4% in the plane and +1.5% along its normal", "values": {"work_of_separation_J_per_m2": 4.09, "shortest_distance_across_A": 2.34, "contact_potential_eV": -0.17}, "standard_errors": {}, "definitions": {"work_of_separation_J_per_m2": "The energy to part the interface into two relaxed slabs, with the film still strained.", "shortest_distance_across_A": "The shortest distance between an atom of the substrate and one of the film.", "contact_potential_eV": "The film's work function less the substrate's, on the bare faces that join."}, "search": ["the learned potential PET-MAD, with D3's dispersion, relaxed 32 placings, and has a work of separation of 5.17 J/m² for the first joined cell, against its own bare slabs", "Tc ends, before relaxing and in one cell of its face, in Tc, Tc at 2.2 Å", "NbP ends, before relaxing and in one cell of its face, in Nb, P at 0.9 Å, Nb at 2.8 Å"], "other_endings": [], "bonding": "shortest distance across 2.34 Å (P–Tc, the film's atom first); contacts within 1.17 times their covalent radii and 0.7 Å of both atoms' shortest: P–Tc 24.7 per nm² at 2.34–2.57 Å, Nb–Tc 9.3 per nm² at 3.00–3.10 Å", "structure": {"cell_A": [[0.0, 4.734, 0.0], [-6.833, -2.367, 0.0], [0.0, 0.0, 38.4]], "symbols": "Tc Tc Tc Tc Tc Tc Tc Tc Tc Tc Tc Tc Tc Tc Tc Tc Tc Tc Tc Tc Tc Tc Tc Tc Tc Tc Tc Tc Tc Tc P Nb P Nb P Nb P Nb P Nb P Nb P Nb P Nb P Nb P Nb P Nb P Nb P Nb P Nb P Nb", "substrate_atoms": 30, "positions_from_the_learned_potential_A": [[-5.46, 1.58, 6.72], [-4.09, 0.8, 8.82], [-5.47, 1.58, 11.03], [-4.11, 0.79, 13.14], [-5.51, 1.61, 15.42], [-4.14, 0.82, 17.46], [-2.73, 1.58, 6.72], [-1.36, 0.8, 8.82], [-2.73, 1.58, 11.03], [-1.38, 0.79, 13.14], [-2.78, 1.61, 15.42], [-1.41, 0.82, 17.46], [-4.09, -0.79, 6.72], [-2.73, 3.16, 8.82], [-4.1, -0.79, 11.03], [-2.75, 3.16, 13.14], [-4.14, -0.76, 15.42], [-2.78, 3.19, 17.46], [-6.83, -0.79, 6.72], [-5.46, -1.57, 8.82], [-6.83, -0.79, 11.03], [-5.48, -1.58, 13.14], [-0.04, 1.61, 15.42], [-5.51, -1.55, 17.46], [-1.36, 3.95, 6.72], [-6.83, 0.8, 8.82], [-1.37, 3.94, 11.03], [-0.01, 3.16, 13.14], [-1.41, 3.97, 15.42], [-0.04, 3.19, 17.46], [-5.74, 0.79, 31.68], [-5.74, -1.57, 30.75], [-0.05, 4.35, 28.81], [-0.05, 1.98, 27.81], [-5.74, -1.57, 25.92], [-5.74, 0.8, 24.94], [-4.6, 1.98, 23.03], [-4.6, -0.38, 22.12], [-4.6, -0.38, 19.4], [-2.33, -0.38, 20.28], [-1.19, 0.79, 31.68], [-1.19, 3.16, 30.75], [-2.33, 1.98, 28.81], [-2.33, -0.39, 27.81], [-1.19, 3.16, 25.92], [-1.19, 0.8, 24.94], [-0.05, 1.98, 23.03], [-0.05, 4.35, 22.12], [-0.05, 4.35, 19.4], [-0.05, 1.98, 20.28], [-3.46, 3.16, 31.68], [-3.47, 0.79, 30.75], [-4.6, -0.39, 28.81], [-4.6, 1.98, 27.81], [-3.47, 0.8, 25.92], [-3.47, 3.17, 24.94], [-2.33, -0.38, 23.03], [-2.33, 1.98, 22.12], [-2.33, 1.98, 19.4], [-4.6, 1.98, 20.28]], "relaxed_positions_A": [[-5.46, 1.58, 6.72], [-4.09, 0.8, 8.82], [-5.47, 1.58, 11.03], [-4.09, 0.77, 13.22], [-5.51, 1.61, 15.37], [-4.13, 0.88, 17.36], [-2.73, 1.58, 6.72], [-1.36, 0.8, 8.82], [-2.73, 1.58, 11.03], [-1.38, 0.77, 13.15], [-2.72, 1.6, 15.43], [-1.33, 0.75, 17.65], [-4.09, -0.79, 6.72], [-2.73, 3.16, 8.82], [-4.1, -0.79, 11.03], [-2.72, 3.13, 13.16], [-4.13, -0.8, 15.39], [-2.84, 3.21, 17.7], [-6.83, -0.79, 6.72], [-5.46, -1.57, 8.82], [-6.83, -0.79, 11.03], [-5.46, -1.58, 13.11], [-0.04, 1.55, 15.38], [-5.51, -1.58, 17.65], [-1.36, 3.95, 6.72], [-6.83, 0.8, 8.82], [-1.37, 3.94, 11.03], [0.0, 3.14, 13.2], [-1.45, 3.97, 15.43], [-0.04, 3.1, 17.36], [-5.52, 0.77, 31.73], [-5.53, -1.6, 30.8], [0.17, 4.32, 28.86], [0.17, 1.95, 27.86], [-5.52, -1.6, 25.97], [-5.52, 0.77, 24.99], [-4.38, 1.95, 23.07], [-4.38, -0.41, 22.16], [-4.33, -0.37, 19.37], [-2.09, -0.42, 20.38], [-0.97, 0.77, 31.73], [-0.97, 3.13, 30.8], [-2.11, 1.95, 28.86], [-2.11, -0.41, 27.86], [-0.97, 3.14, 25.97], [-0.97, 0.77, 24.99], [0.18, 1.96, 23.07], [0.18, 4.32, 22.17], [0.15, 4.3, 19.39], [0.19, 1.96, 20.27], [-3.25, 3.13, 31.73], [-3.25, 0.77, 30.8], [-4.38, -0.41, 28.86], [-4.38, 1.95, 27.86], [-3.25, 0.77, 25.97], [-3.25, 3.14, 24.99], [-2.1, -0.41, 23.09], [-2.1, 1.95, 22.19], [-2.1, 1.94, 19.51], [-4.39, 1.96, 20.28]], "largest_force_eV_per_A": 0.06}, "notes_on_the_results": {"warnings": ["The joined cell has rearranged, moving an atom of Nb in NbP by 2.0 Å, and another search could end elsewhere.", "Alone, the slab of NbP has rearranged, moving an atom of Nb by 2.0 Å, much as in the joined cell. Its bare levels are that slab's, and the work is measured against it.", "The new slab is one more start, and not a search of the face's reconstructions, and the second joined cell is one more placing. A lower joined cell would have a higher work, and could have another line-up and dipole. The comparison with measurements had each search's own bare slabs and joined cell, so it doesn't test a work that is found this way."]}, "run_times": ["structure search with the learned potential PET-MAD and D3 (60 atoms): 94 s on 16 vCPUs (AMD EPYC).", "r²SCAN+rVV10 relaxation of a slab in our DFT code, 3 runs (30 to 60 atoms): 49 to 157 s each on 16 vCPUs (AMD EPYC).", "r²SCAN+rVV10 single point of a slab in our DFT code, 3 runs (30 to 60 atoms): 29 to 169 s each on 16 vCPUs (AMD EPYC).", "r²SCAN+rVV10 single point of a slab in our DFT code, 2 runs (60 atoms): 120 to 130 s each on 16 vCPUs (AMD EPYC).", "r²SCAN+rVV10 single point of a slab in our DFT code, 3 runs (30 atoms): 33 to 63 s each on 8 vCPUs (AMD EPYC).", "r²SCAN+rVV10 relaxation of a slab in our DFT code, 2 runs (30 to 60 atoms): 103 to 213 s each on 8 vCPUs (AMD EPYC, Intel Xeon).", "search of a film's placings with the learned potential PET-MAD and D3 (60 atoms): 61 s on 16 vCPUs (AMD EPYC)."]}